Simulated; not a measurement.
{"conductor": "Ti (hcp)", "boundary": "(10-11)[1-210] symmetric tilt boundary", "disorientation_deg": 57, "series": ["The resistance of grain boundaries in Ti (hcp): symmetric tilt about [1-210]", "The resistance of grain boundaries in Ti (hcp): twins by 180° about the boundary's normal", "The resistance of the (10-11)[1-210] symmetric tilt boundary in hcp conductors"], "method": "Landauer transmission at zero bias between two semi-infinite perfect crystals, from plane-wave PAW DFT in our DFT code, in r²SCAN, PBEsol and LAK (the meta-GGA of Lebeda, Aschebrock and Kümmel), all on one structure. The junction's potential comes from a slab of 46 atoms, with about 15 Å or more of each crystal, k-points that span 38 Å or more, a Gaussian smearing of 0.1 eV and no search for lower electronic states. Each crystal's potential comes from a bulk run of its own. The plane waves fade out smoothly around 360 eV in r²SCAN, 330 eV in PBEsol and 570 eV in LAK. The conductance per area, G, is averaged over the electrons' energies at 300 K, with the atoms at rest, and is summed over 763 inequivalent k-points in r²SCAN, which the program refined. With G₁ and G₂ the perfect crystals' ballistic conductances, the specific resistance is 1/G − (1/G₁ + 1/G₂)/2, a formula that takes the arriving electrons' directions to be randomised. 1 fΩ m² is 10⁻¹⁵ Ω m². In r²SCAN, PBEsol and LAK we left out the program's second self-consistent run, at 300 K and on refined k-points.", "structure_found_by": "The clean boundary is flat, ordered and at 0 K. 2,821 trials on interatomic potentials, ranked by the learned potential PET-MAD, proposed its forms. r²SCAN relaxed the best in a periodic bicrystal, whose boundaries are about 13 Å apart, and this is the lowest that ended soundly, or the simplest that ties with it. It was then set between two perfect crystals at r²SCAN's lattice, which were held at the offset of that bicrystal's grains, and r²SCAN relaxed the 20 Å between them again, in a slab with about 7 Å or more of each.", "tests": "On 15 ordered grain boundaries in 11 conductors, 25 Å of each crystal in the slab changed the resistance by at most 0.5%. Relaxing a region about 10 Å thicker around each of those boundaries changed its resistance by at most 2%. As a second code, SIESTA with TBtrans repeated 200 of our smaller ordered boundaries in PBEsol, on the same structures and by the same formula. Of those, 95 had a guest, and 183 were drawn at random. It gave no result on 2 more. Our DFT code's whole resistance differed from SIESTA's by a median 1.3%, and by at most 20%.", "lab_check": "This method missed its lab check. As a share of what measured polycrystals show for each boundary crossed, which is itself uncertain by up to twofold, the median resistance of clean coincidence boundaries was about 90% in Al, 20% in Cu and 20% in Ni. Against less certain measurements it was about 50% in Au and 80% in Mo. Aluminium's coherent twin resisted 9 times as much as in its one measurement, in each of two programs. Earlier studies by this method missed too, as real boundaries in bulk metals resisted more than the calculated ones.", "results": {"r²SCAN": {"specific_resistance_fOhm_m2": 1.92, "conductance_per_fOhm_m2": 0.283, "perfect_crystal's_ballistic_conductance_per_fOhm_m2": 0.619, "percent_of_channels_reflected": 54.2, "program's_estimate_of_the_k_sum's_error_in_the_conductance_percent": 0.6}, "PBEsol": {"specific_resistance_fOhm_m2": 1.83, "conductance_per_fOhm_m2": 0.2953, "perfect_crystal's_ballistic_conductance_per_fOhm_m2": 0.644, "percent_of_channels_reflected": 54.2, "program's_estimate_of_the_k_sum's_error_in_the_conductance_percent": 0.6}, "LAK": {"specific_resistance_fOhm_m2": 1.92, "conductance_per_fOhm_m2": 0.2784, "perfect_crystal's_ballistic_conductance_per_fOhm_m2": 0.6, "percent_of_channels_reflected": 53.6, "program's_estimate_of_the_k_sum's_error_in_the_conductance_percent": 0.6}}, "range_across_methods_as_percent_of_their_mean": 4.8, "resistivity_that_one_such_boundary_across_a_line_every_10_nm_would_add_uOhm_cm": {"r²SCAN": 19.2, "PBEsol": 18.3, "LAK": 19.2}, "copper_calculated_likewise": {"boundary": "Σ5 (210)[001] symmetric tilt boundary", "specific_resistance_fOhm_m2": {"r²SCAN": 0.142, "PBEsol": 0.14, "LAK": 0.146}, "this_boundary's_over_that": {"r²SCAN": 14, "PBEsol": 13, "LAK": 13}}, "the_boundary": {"about": "In r²SCAN, for the clean boundary in the periodic bicrystal. A bond joins atoms within 3.52 Å. An atom is disturbed if its neighbours lie, as a root mean square, over a tenth of the shortest bond from their places in either grain. So small an energy is sensitive to the k-points. ", "lattice_constants_A": [2.936, 2.936, 4.638], "energy_J_m2": 0.133, "excess_volume_A3_per_A2": 0.09, "repeat's_area_A2": 15.5, "the_boundary's_plane_is": "a mirror", "disturbed_atoms_per_nm2": 12.9, "net_bonds_missing_per_nm2": 0.0, "shortest_distances_A": {"bicrystal": {"Ti–Ti": 2.71}, "bulk": {"Ti–Ti": 2.87}}}, "its_electrons": {"method": "r²SCAN", "percent_reflected_at_0.15_eV_below_the_Fermi_level_at_it_and_0.15_eV_above": [47, 54, 57]}, "structure": {"repeat_in_the_plane_A": [[2.9357, 0.0, 0.0], [-1.4679, 5.2894, 0.0]], "lower_crystal": {"fills_the_heights_below_A": 3.391, "vectors_A": [[-2.9357, 0.0, 0.0], [-1.4679, -5.2894, 0.0], [1.4679, 1.222, 2.2295]], "atoms_A": [["Ti", -1.468, 5.492, 4.692], ["Ti", 0.0, 3.865, 6.55]]}, "atoms_between_A": [["Ti", 1.468, 2.644, 4.322], ["Ti", 0.0, 0.2, 4.691], ["Ti", 0.0, 3.871, 6.563], ["Ti", 1.468, 1.42, 6.917], ["Ti", 1.468, 5.111, 8.807], ["Ti", 0.0, 2.642, 9.143], ["Ti", 1.468, 1.068, 11.048], ["Ti", 1.468, 3.85, 11.367], ["Ti", 0.0, 2.33, 13.471], ["Ti", 0.0, 5.135, 13.471], ["Ti", 1.468, 3.85, 15.574], ["Ti", 1.468, 1.068, 15.894], ["Ti", 0.0, 2.642, 17.798], ["Ti", 1.468, 5.111, 18.135], ["Ti", 1.468, 1.42, 20.025], ["Ti", 0.0, 3.871, 20.378], ["Ti", 0.0, 0.2, 22.25], ["Ti", 1.468, 2.644, 22.619]], "upper_crystal": {"fills_the_heights_above_A": 23.55, "vectors_A": [[2.9357, 0.0, 0.0], [1.4679, 5.2894, 0.0], [-1.4679, -1.222, 2.2295]], "atoms_A": [["Ti", 2.936, -0.202, 18.162], ["Ti", 1.468, 1.424, 20.02]]}}, "run_times": ["r²SCAN relaxation between two leads, in our DFT code (30 atoms): 34 s on 16 vCPUs (Intel Xeon).", "r²SCAN transmission in our DFT code (46 atoms): 276 s on 16 vCPUs (AMD EPYC).", "PBEsol transmission in our DFT code (46 atoms): 219 s on 16 vCPUs (AMD EPYC).", "LAK transmission in our DFT code (46 atoms): 355 s on 16 vCPUs (AMD EPYC)."]}